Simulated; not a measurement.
{"formula": "Sr2ZnWO6", "space_group": "P2_1/c", "property": "Seebeck coefficient against doping and temperature", "of": {"carriers": "electrons"}, "method": {"name": "Boltzmann equation at a constant relaxation time, on r²SCAN's bands with spin–orbit coupling", "program": "The DFT code and BoltzTraP2 26.3.1", "known_error": "In our only tests with gaps over 1 eV in r²SCAN, on three oxides and TiCoSb, whose gaps reach 2.2 eV, it fell short of all 14 measured coefficients, typically by a third."}, "notes": ["BoltzTraP2 interpolated the bands from 338 k-points that symmetry leaves distinct, and misses further points near the edges by about 1 meV.", "Each mass is that of one parabolic band with as many electrons and the same conductivity or Seebeck coefficient.", "The values without an axis are for grains of all orientations side by side. In so low a symmetry the axes are the conductivity's principal ones, which are found anew at each doping and temperature.", "While one sign of carrier conducts, the coefficient depends on how the relaxation time changes with energy, and not on its length. The second set of values has scattering in proportion to the density of states, which in doped crystals missed measurements by more, nearly always falling short, and sometimes had the wrong sign.", "Doping only moves the Fermi level in the static crystal's bands, which is crude at 10²¹ per cm³. Phonon drag and polarons are left out, and whether the crystal can be so doped or so heated isn't calculated.", "The remaining notes are on the crystal's structure and ground state.", "In a wide-gap oxide of Ti, V, Nb, Ta, Mo or W, the gap in r²SCAN is typically 0 to 15% below the measured edge of absorption, by our tests.", "With spin–orbit coupling a gap in r²SCAN is usually too narrow, so it needn't be nearer the real one than the gap without."], "caution": "Some of these results are doubtful; see the notes after them.", "values": {"net_doping_per_cm3": [1e+18, 1e+19, 1e+20, 1e+21], "seebeck_coefficient_microvolt_per_K": {"300 K": [-695, -498, -307, -146], "600 K": [-799, -600, -403, -211], "900 K": [-837, -638, -440, -243]}, "seebeck_coefficient_with_scattering_by_density_of_states_microvolt_per_K": {"300 K": [-570, -373, -186, -51], "600 K": [-706, -508, -312, -132], "900 K": [-777, -578, -381, -191]}, "seebeck_coefficient_by_axis_microvolt_per_K": {"best conducting": {"300 K": [-684, -487, -298, -144], "600 K": [-798, -600, -402, -212], "900 K": [-839, -640, -442, -246]}, "second": {"300 K": [-682, -485, -295, -158], "600 K": [-806, -608, -410, -215], "900 K": [-838, -639, -441, -242]}, "third": {"300 K": [-726, -528, -334, -136], "600 K": [-792, -593, -396, -205], "900 K": [-834, -635, -437, -241]}}, "conductivity_over_relaxation_time_1e18_per_ohm_m_s": {"300 K": [0.009, 0.09, 0.88, 7.2], "600 K": [0.0054, 0.054, 0.54, 4.8], "900 K": [0.0038, 0.038, 0.38, 3.5]}, "conductivity_over_relaxation_time_by_axis_1e18_per_ohm_m_s": {"best conducting": {"300 K": [0.011, 0.1, 1.0, 7.9], "600 K": [0.0061, 0.061, 0.6, 5.4], "900 K": [0.0043, 0.043, 0.42, 3.9]}, "second": {"300 K": [0.0091, 0.09, 0.87, 7.3], "600 K": [0.0054, 0.054, 0.53, 4.9], "900 K": [0.0038, 0.038, 0.38, 3.6]}, "third": {"300 K": [0.0075, 0.075, 0.75, 6.6], "600 K": [0.0049, 0.049, 0.48, 4.2], "900 K": [0.0033, 0.033, 0.33, 3.1]}}, "fermi_level_above_the_conduction_band_bottom_eV": {"300 K": [-0.13, -0.07, -0.01, 0.06], "600 K": [-0.35, -0.23, -0.12, 0.01], "900 K": [-0.6, -0.42, -0.24, -0.05]}, "conductivity_mass_in_electron_masses": {"300 K": [3.1, 3.1, 3.2, 3.9], "600 K": [5.2, 5.2, 5.2, 5.8], "900 K": [7.4, 7.4, 7.5, 8.0]}, "seebeck_mass_in_electron_masses": {"300 K": [4.8, 4.8, 5.0, 5.9], "600 K": [5.3, 5.3, 5.3, 5.3], "900 K": [4.8, 4.8, 4.8, 4.6]}, "highest_power_factor_over_relaxation_time_1e10_W_per_m_K2_s": {"300 K": 16, "600 K": 22, "900 K": 21}, "doping_at_that_power_factor_per_cm3": {"300 K": 1e+21, "600 K": 1e+21, "900 K": 1e+21}, "seebeck_coefficient_at_that_power_factor_microvolt_per_K": {"300 K": -146, "600 K": -211, "900 K": -243}, "gap_of_these_bands_eV": 3.33}, "structure": {"cell": {"a": 5.627, "b": 5.607, "c": 9.713, "beta": 125.35}, "sites": [["Sr", "4e", 0.2524, 0.017, 0.7495], ["Zn", "2a", 0, 0, 0], ["W", "2d", 0.5, 0, 0.5], ["O", "4e", 0.2077, 0.0063, 0.2609], ["O", "4e", 0.2666, 0.7173, 0.0273], ["O", "4e", 0.3125, 0.2373, 0.0279]], "relaxed_in": "r²SCAN", "starting_structure": "a measured one from the Crystallography Open Database"}, "ground_state": {"method": "r²SCAN", "program": "dft", "energy_above_hull_meV_per_atom": 0, "magnetic_order": "none"}, "notes_on_the_results": {"notes": ["The bands have a gap of 3.33 eV, against a gap of 3.43 eV without spin–orbit coupling.", "Within 0.3 eV of their bottom, the conduction bands have minima at Γ (one valley), at the zone-boundary point k = (0.5, 0.5, −0.5) (one valley, 0.03 eV higher), at the zone-boundary point k = (0.5, 0.5, −0.5) (one valley, 0.05 eV higher), at the zone-boundary point k = (0, 0, 0.5) (one valley, 0.09 eV higher) and further off at other points. Here k is in the reciprocal axes of the conventional cell. Valleys with a barrier of under 15 meV between them count as one.", "The highest power factor is sought among the dopings of 10¹⁷ to 10²¹ per cm³ that give the coefficient the carriers' own sign, and leave the Fermi level within 0.5 eV of the gap. At 300, 600 and 900 K it is still rising at one of those limits."]}, "run_times": {"this_property": ["r²SCAN+SOC single point with band energies, 4 runs (20 atoms, 36 k-points): from 52 s (bands at 48 k-points) to 2.4 min (bands at 132 k-points) on 16 vCPUs (Intel Xeon), summing to 5.5 min.", "BoltzTraP2, band interpolation and Boltzmann transport (20 atoms, 18 bands, 338 irreducible k-points): 6 s on 4 vCPUs (AMD EPYC).", "BoltzTraP2, band interpolation and search for valleys (20 atoms, 18 bands, 338 irreducible k-points): 3 s on 4 vCPUs (AMD EPYC).", "Together these used 88 vCPU-minutes."]}}